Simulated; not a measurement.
{"formula": "Li3P", "space_group": "P6_3/mmc", "property": "point defect", "of": {"defect": "Si on P's site"}, "method": {"name": "r²SCAN supercell at one k-point, searched from several starting structures in PBEsol, corrected for its size, and set against HSE06's band edges", "program": "VASP 6.6.1, with our DFT code for the band edges and the permittivity, and pydefect 0.10.1 for the correction", "known_error": "Twenty-four acceptors' levels were 0.26 eV from measured ones on average, and mostly too deep; formation energies were 0.5 eV off for Schottky and Frenkel pairs, nearly all in halides, and a like calculation of neutral oxygen vacancies was 0.8 eV off."}, "notes": ["Charges from +1 to −1 were calculated, in a supercell of 64 atoms whose images lie 10.5 Å apart. There, at one mean-value k-point, away from Γ, VASP relaxed nine defect structures with PBEsol, and then, with r²SCAN, the best at each charge that the defect held. A relaxation stops, often at its first step in the second functional, once it is predicted to gain under 4 meV more in the first or 8 meV in the second, and that gain is counted. One that runs out of steps may have up to 50 meV left. The size correction (after Kumagai and Oba) uses a static permittivity of 10.9 to 11.0 by axis.", "Aligned by the mean electrostatic potential, HSE06's valence-band top lies 0.32 eV below r²SCAN's, and its conduction-band bottom 0.13 eV below r²SCAN's, whose gap is 1.11 eV with the supercell's settings. Unless it is said below, a deep level stays put while those edges move, so its depth changes by that edge's shift."], "caution": "Some of these results are doubtful; see the notes after them.", "structure": {"cell": {"a": 4.229, "c": 7.557}, "sites": [["Li", "2b", 0, 0, 0.25], ["Li", "4f", "1/3", "2/3", 0.5843], ["P", "2c", "1/3", "2/3", 0.25]], "relaxed_in": "r²SCAN", "starting_structure": "a measured one from the Crystallography Open Database"}, "values": {"host_band_gap_eV": 1.3, "stable_charges": [1, 0, -1], "transition_levels": [{"charges": "+1/0", "above_valence_band_eV": 0.25, "below_conduction_band_eV": 1.05}, {"charges": "0/-1", "above_valence_band_eV": 0.82, "below_conduction_band_eV": 0.48}], "formation_energy_with_fermi_level_at_valence_band_top_eV": {"+1": 0.68, "0": 0.93, "-1": 1.75}, "formation_energy_with_fermi_level_in_mid_gap_eV": 0.93, "growth_for_these_energies": {"favours_the_defect": "most", "chemical_potentials_from_elements_at_0_K_eV": {"Si": -0.51, "P": -2.61}, "in_equilibrium_with": ["solid Li₅Si₂ (structure by analogy)", "solid Li₁₃Si₄ from the Materials Project"]}, "unpaired_electrons": {"+1": 2, "0": 1, "-1": 0}, "capture_of_a_carrier": {"charge_before": -1, "captures": "hole", "zero_phonon_line_eV": 0.82, "relaxation_energy_eV": 0.23, "mean_phonon_energy_meV": 46, "huang_rhys_factor": 5.1, "classical_barrier_to_nonradiative_capture_eV": 0.37, "emission_peak_if_radiative_eV": 0.59, "emission_width_at_300_K_eV": 0.29}}, "ground_state": {"method": "r²SCAN", "program": "our DFT code", "energy_above_hull_meV_per_atom": 0, "magnetic_order": "none"}, "notes_on_the_results": {"notes": ["At a charge of −1, it has 11 Li at 2.48 to 2.72 Å, where P had 11 Li at 2.44 to 2.74 Å. At a charge of 0, with one unpaired electron and 38% of the atoms' spin on one Si, it has 11 Li at 2.49 to 2.78 Å, where P had 11 Li at 2.44 to 2.74 Å. At a charge of +1, with two unpaired electrons and 36% of the atoms' spin on one Si, it has 11 Li at 2.53 to 2.85 Å, where P had 11 Li at 2.44 to 2.74 Å.", "At a charge of −1 the defect can capture a hole from the valence-band top, which frees 0.82 eV. The atoms then move, by 0.8 amu^½ Å in mass-weighted distance, and give 0.23 eV to phonons, so the emission peaks at 0.59 eV. Of that relaxation, 0.13 eV is the correction for the cell's size, mostly for the ions' polarisation beyond it. The motion and its forces are only those within the cell. By the forces that set off that motion, the phonons' mean energy is 46 meV, and so the Huang–Rhys factor is 5.1. That makes the band 0.25 eV wide at half its height in the cold, and 0.29 eV at 300 K. The two states' parabolas cross 0.37 eV up, which is the classical barrier to capture without light. Any error in HSE06's gap passes into these energies. Stiff modes rule the phonons' mean energy, so the Huang–Rhys factor is a lower bound. In our tests in GaN, this method's emission peaks were 0.15 to 0.9 eV too low.", "The level (+1/0) lies inside r²SCAN's own valence band, and would leave the gap if it moved with that edge to HSE06's. Each charge's spin was chosen at a k-point that splits degenerate levels, and in PBEsol unless another came close there, so a higher one may be the true one. Only the nearest neighbours are listed, so longer bonds may be left out.", "The remaining notes are on the crystal's structure and ground state.", "Learned potentials relaxed some other structures of this formula and put them higher, and DFT didn't calculate them, so one may still be lower.", "At its size, the gap in r²SCAN is typically 20 to 40% too narrow, by our tests, and can be under half the real one."]}, "run_times": {"this_property": ["Our DFT code, r²SCAN single point (8 atoms, 108 k-points): 4 s on 4 vCPUs (Intel Xeon).", "Our DFT code, HSE06 single point with band energies (8 atoms, 196 k-points, bands at 2 k-points): 25 s on 16 vCPUs (Intel Xeon).", "Our DFT code, r²SCAN single point with band energies (8 atoms, 196 k-points, bands at 4 k-points): 6 s on 4 vCPUs (Intel Xeon).", "Our DFT code, r²SCAN DFPT Γ-point phonons, permittivity and Born charges with their ground state (8 atoms, 196 k-points, further k-points of its own for the field's response): 17 s on 16 vCPUs (Intel Xeon).", "pydefect, finite-size charge corrections, 16 runs: 2 to 3 s each on 4 vCPUs (AMD EPYC), summing to 33 s.", "Its runs, timed or not, include those on the perfect crystal, and any on an element, but not those behind its hull of competing phases."]}}